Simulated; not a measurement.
{"formula": "Ag7PbP3S12", "space_group": "P2_1/c", "property": "relaxed structure and ground state", "method": {"name": "vdW-DF-cx", "program": "VASP 6.6.1", "in_general": "The crystal is relaxed with density functional theory in VASP, a plane-wave PAW code, using vdW-DF-cx, a nonlocal van der Waals functional, with spin. DFT starts from a learned potential's guess (PET-MAD or PET-OMat) where that lies near the starting structure, and from the starting structure too where the guess goes far. A few collinear magnetic orders are tried wherever a moment survives, and the relaxation keeps the starting symmetry unless such an order lowers it. All this is at 0 K, for perfectly ordered crystals, without zero-point energy, spin–orbit coupling or a Hubbard U. VASP gives the energies, forces and stresses, and our own optimiser moves the atoms and the cell, with the stress corrected for the finite cutoff.", "caveats": ["Spin–orbit coupling, which is left out, may narrow this gap. In our tests on 186 insulators with lead, pooled over methods from PBE and r²SCAN to hybrids and G₀W₀, it took 0.3 eV off the gap in the median, and up to 1.4."]}, "values": {"volume_Å3_per_atom": 20.85, "density_g_per_cm3": 4.99, "formation_energy_eV_per_atom": -0.222, "band_gap_eV": 1.56, "least_direct_gap_eV": 1.56, "magnetic_order": "none"}, "structure": {"cell": {"a": 10.712, "b": 9.689, "c": 21.086, "beta": 118.8}, "sites": [["Ag", "4e", 0.018, 0.1107, 0.4268], ["Ag", "4e", 0.0406, 0.6068, 0.5615], ["Ag", "4e", 0.3297, 0.1176, 0.2454], ["Ag", "4e", 0.3288, 0.7163, 0.081], ["Ag", "4e", 0.3528, 0.6466, 0.9151], ["Ag", "4e", 0.3773, 0.5132, 0.5281], ["Ag", "4e", 0.39, 0.0963, 0.7587], ["Pb", "4e", 0.0631, 0.5255, 0.2808], ["P", "4e", 0.0239, 0.7466, 0.4148], ["P", "4e", 0.3111, 0.7425, 0.7299], ["P", "4e", 0.3362, 0.2463, 0.406], ["S", "4e", 0.0901, 0.2454, 0.6968], ["S", "4e", 0.1189, 0.2504, 0.0466], ["S", "4e", 0.1182, 0.2333, 0.3506], ["S", "4e", 0.1362, 0.559, 0.4325], ["S", "4e", 0.1763, 0.5999, 0.9595], ["S", "4e", 0.1916, 0.7068, 0.7813], ["S", "4e", 0.2417, 0.5813, 0.1655], ["S", "4e", 0.286, 0.5807, 0.6585], ["S", "4e", 0.382, 0.0619, 0.8737], ["S", "4e", 0.4052, 0.2515, 0.0155], ["S", "4e", 0.4343, 0.0895, 0.3793], ["S", "4e", 0.4795, 0.2471, 0.1929]], "relaxed_in": "vdW-DF-cx", "starting_structure": "a measured one from the Crystallography Open Database", "before_relaxation": {"space_group": "P2_1/c", "cell": {"a": 10.74, "b": 9.899, "c": 21.078, "beta": 118.68}, "sites": [["Ag", "4e", 0.0198, 0.1054, 0.4298], ["Ag", "4e", 0.0321, 0.6089, 0.5712], ["Ag", "4e", 0.3215, 0.1099, 0.2414], ["Ag", "4e", 0.3365, 0.6953, 0.0858], ["Ag", "4e", 0.3581, 0.6426, 0.9187], ["Ag", "4e", 0.3824, 0.5097, 0.5307], ["Ag", "4e", 0.3886, 0.1053, 0.7566], ["Pb", "4e", 0.0662, 0.5434, 0.2809], ["P", "4e", 0.0272, 0.7434, 0.417], ["P", "4e", 0.3133, 0.7493, 0.732], ["P", "4e", 0.3305, 0.2486, 0.4052], ["S", "4e", 0.0863, 0.2434, 0.6935], ["S", "4e", 0.1126, 0.2418, 0.0444], ["S", "4e", 0.115, 0.2376, 0.3516], ["S", "4e", 0.1424, 0.567, 0.4332], ["S", "4e", 0.173, 0.6031, 0.9599], ["S", "4e", 0.1973, 0.7095, 0.7837], ["S", "4e", 0.2389, 0.5788, 0.1696], ["S", "4e", 0.286, 0.5947, 0.66], ["S", "4e", 0.3788, 0.0693, 0.8726], ["S", "4e", 0.4021, 0.2494, 0.0137], ["S", "4e", 0.4211, 0.092, 0.3771], ["S", "4e", 0.4795, 0.2376, 0.1927]]}}, "measured": ["The calculation began from the structure of COD 4344998 (Fan et al., Inorganic Chemistry, 2017, doi:10.1021/acs.inorgchem.6b02667)."], "notes_on_the_results": {"notes": ["Relaxed Ag₇PbP₃S₁₂: space group P2_1/c, 92 atoms in the primitive cell, 20.85 Å³ per atom, 4.99 g/cm³", "Neighbours: Ag1 and Ag3 have 4 S at 2.50 to 2.66 Å and 1 Ag at 2.83 to 2.84 Å [AgS₄, with angles of 90 to 127°]. Ag2 has 3 S (1 at 2.44, 1 at 2.51 and 1 at 2.53 Å) and 2 Ag at 2.84 and 3.10 Å [AgS₃, flat, with angles of 101, 115 and 144°; 2 more S at 3.37 to 3.43 Å]. Ag4 has 4 S at 2.54 to 2.73 Å and 1 Ag at 2.99 Å [AgS₄, with angles of 75 to 135°]. Ag5 has 4 S at 2.49 to 2.68 Å [AgS₄, with angles of 91 to 127°]. Ag6 has 5 S (3 at 2.43 to 2.61 and 2 at 3.36 to 3.40 Å) and 1 Ag at 2.99 Å [1 more S at 3.70 Å]. Ag7 has 5 S (3 at 2.49 to 2.54 and 2 at 3.05 to 3.17 Å) and 1 Ag at 2.83 Å [1 more S at 3.56 Å]. Pb has 8 S at 2.92 to 3.28 Å [1 more S at 3.79 Å]. P1, P2 and P3 have 4 S at 2.04 to 2.12 Å. S1 has 1 P at 2.06 Å, 2 Ag at 2.62 and 3.17 Å and 2 Pb at 2.93 and 3.26 Å. S2, S10 and S12 have 1 P at 2.04 to 2.06 Å and 2 Ag at 2.49 to 2.66 Å. S3 and S6 have 1 P at 2.05 to 2.07 Å, 1 Ag at 2.57 to 2.61 Å (P–S–Ag 111 to 112°) and 2 Pb at 2.93 to 3.28 Å. S4 has 1 P at 2.11 Å, 2 Ag at 2.43 and 2.53 Å and 1 Pb at 2.92 Å. S5, S7 and S11 have 1 P at 2.07 to 2.08 Å and 3 Ag at 2.50 to 2.71 Å. S8 has 1 P at 2.10 Å and 5 Ag at 2.44 to 3.40 Å. S9 has 1 P at 2.12 Å, 3 Ag (1 at 2.45, 1 at 2.49 and 1 at 3.36 Å) and 1 Pb at 3.13 Å. The shortest Ag–P distance is 3.26 Å and Ag–Pb 3.93 Å.", "DFT ends in this structure both from the starting structure and from a learned potential's guess.", "Formation energy: −0.222 eV per atom, from fcc Ag (space group Fm-3m), fcc Pb (space group Fm-3m), black P (space group Cmce; measured enthalpies usually start from red P or else from white P, which lies higher) and orthorhombic S₈ (space group Fddd).", "Magnetism: no moments survive from a start with parallel spins.", "Band gap (vdW-DF-cx): 1.56 eV, direct, at the zone-boundary point k = (0.5, 0, 0). Spin–orbit coupling, which is left out, may narrow this gap. In our tests on 186 insulators with lead, pooled over methods from PBE and r²SCAN to hybrids and G₀W₀, it took 0.3 eV off the gap in the median, and up to 1.4. Here k is in the reciprocal axes of the conventional cell."]}, "run_times": {"this_calculation": ["The learned potential PET-MAD, first guess at the structure, which DFT may not use (92 atoms): 18 s on 4 vCPUs (Intel Xeon).", "VASP, vdW-DF-cx single point, 3 runs (92 atoms): from 48 min (4 k-points, spin-polarised, light settings) to 64 min (12 k-points) on 32 vCPUs, summing to 2.8 h.", "The learned potential PET-OMat, finite-difference Hessian to precondition DFT's relaxation, 2 runs (92 atoms): 29 to 46 s each on 4 vCPUs.", "VASP, vdW-DF-cx relaxation, 2 runs (92 atoms, 4 k-points, 7 steps): 2.7 to 4.3 h each on 32 vCPUs.", "VASP, vdW-DF-cx single point with band energies (92 atoms, 8 k-points, bands at 62 k-points): 3.8 h on 32 vCPUs (AMD EPYC).", "Together these used 436 vCPU-hours."]}}